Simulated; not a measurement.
{"step": "Ir(CH2CHCH2)3* → Ir(CH2CHCH2)2(CH2CHCH)* + H*", "covered_by": "NH*, 6 in the cell, or 3.7 a nm²", "face": "Ir(111)", "about": "Part of a network of reactions for the thermal atomic layer deposition of Ir on itself. The slab was cut from the crystal at rev-vdW-DF2's lattice (a = 3.859 Å), and is 11.1 Å thick, with its lowest 67% of atoms held. In rev-vdW-DF2's tests of this slab with Cl, CO and an adatom, a finer k-mesh than the energies' moved an energy of adsorption by up to 0.02 eV (1.0%), a wider cell (where the site was the same) by 0.05 eV (2.3%), and more held layers by 0.06 eV (2.9%), where the percentages are of those energies' mean size.", "method": "Plane-wave PAW DFT in our DFT code. rev-vdW-DF2 made the structures and vibrations, from starts that learned potentials proposed, and r²SCAN+rVV10, optB88-vdW and RPBE are single points on those structures. optB88-vdW is close kin to rev-vdW-DF2, so their agreement shows little. RPBE has no dispersion, so it binds large fragments too weakly, to the slab and to each other. A star marks what is adsorbed. Energies are electronic, with no zero-point energy unless they say so. PET-MAD ran with D3 dispersion. The slab is Ir150, with its lowest 100 atoms held, in a cell of 1.61 nm² by 30 Å, with a dipole correction. Its k-mesh is 2×2 shifted for structures and 3×3 shifted for energies, which are extrapolated from a Gaussian smearing of 0.2 eV. Each energy had a search for lower electronic states. rev-vdW-DF2's also tested for a magnet, and the other methods have spin only where it found one. In a bond or a structure the slab's atoms are marked (s) and the layer's (l), and z is from the slab's highest atom under the layer alone. Atoms count as bonded within 1.22 times the sum of their covalent radii plus 0.1 Å, and hollows of different stacking aren't told apart. Wavenumbers are with the slab held still, so by the reduced mass the stretch of a bond to one of its atoms is too low, by up to about half where that atom is much the lighter. The layer is held still too, so the stretch of a heavy atom's bond to one of its light atoms can be several times too low. The layer's copies are spectators, and whatever the equation names is added to them. Every structure has that same count, which stay whole on the slab but are arranged anew, and its energy is taken against the layer alone, as its own search arranged it, which needn't be the lowest way. What is added can squeeze the spectators into the rest of a small cell, which can cost more than on a wide face at this coverage. Only a metal atom that is added, bare or in a complex, may bond to spectators, and not if one of its ligands is their like. Any other bond to one counts as another species, and so as another step. Whether such a layer would form, or last at a process's temperature, isn't tested here. Each reactant and product is at its lowest found, in a cell of its own with the whole layer. But Ir(CH2CHCH2)3* was sought by landing the free molecule, so a lower form may lie behind a barrier. A path may pass through such a form, and the values still count from the given one.", "the_layer_alone_in_rev-vdW-DF2": {"copies_by_their_bonds": {"N to 3 Ir": 6}}, "search": "The learned potential PET-MAD began 18 scans and 40 guesses with the bonds half made, tried tops in 64 further arrangements of the spectators, and refined the lowest. A further search put DFT's top on the clean face among the spectators. DFT tried only the lowest few paths, and a lower one may exist. Moves between sites, of the spectators too, are taken to be faster than the step.", "known_errors": ["Against 15 barriers of small molecules on Ru, Rh, Ir and NiAl, derived from measurements (three are those of functionals that match molecular beams, one of them RPBE), the mean absolute error was 0.41 eV (46% of the mean size) in rev-vdW-DF2, 0.50 (55%) in r²SCAN+rVV10, 0.35 (39%) in optB88-vdW and 0.16 (18%) in RPBE. On average rev-vdW-DF2 put the 7 from the gas 0.56 eV (77%) too low, the 5 splittings on the surface 0.29 eV (31%) too low and the 3 recombinations 0.28 eV (22%) too high. In rev-vdW-DF2, 29 differences between them of over 0.2 eV (0.87 on average) were 58% off, and 86% had the right sign. So rev-vdW-DF2 missed our pass mark (0.2 eV and 25%, with differences under 50% off and 85% right in sign). RPBE met it. Trends between faces are barely tested. No measured case had a halogen, a precursor or a large ligand, or was on Mo or a silicide.", "In all 26 whole reactions that were checked against tabulated enthalpies (of metal halides, carbonyls and RuO₄), all four methods put the way from the gaseous precursor to the film too far uphill, by a mean 1.6 to 1.9 eV a molecule (47% to 57% of the mean size). Their spread doesn't show this error, and how it's shared among the steps is unknown.", "That check is of clean faces. Among spectators only two values were checked, water's binding among O on Ru and CO's barrier to burning among O on Rh (with 0.44 of a layer, against the measured 0.5), and the mean absolute error was 0.18 eV (20% of the mean size) in rev-vdW-DF2, 0.33 (37%) in r²SCAN+rVV10, 0.18 (21%) in optB88-vdW and 0.27 (30%) in RPBE. These are too few for a pass.", "A lower arrangement may exist. A fragment that is no step's reactant has seldom had such a start.", "Of 161 random states and tops on covered faces, a search twice as long from another seed found one lower by over 0.1 eV for 29 (18%), by 1.12 eV at most, and only a higher one for 25. It found one for 1 of the 2 that had none.", "In 14 random cases with no spin in the narrower cells, VASP's r²SCAN+rVV10 gave the saddles' heights over their two ends within 0.008 eV of this program's on average (1.0% of their mean size), and 0.04 eV at worst."], "outcome": "The top is a saddle that was converged on DFT's forces, with a negative curvature along its mode. DFT relaxations from its two sides gave the structures before and after it. Those could stop at 0.05 eV/Å, so either may be a shelf and no true minimum.", "top_above_the_reactants_eV": {"covered": {"r²SCAN+rVV10": 0.58, "optB88-vdW": 0.66, "RPBE": 1.13}, "clean": {"rev-vdW-DF2": 0.33, "r²SCAN+rVV10": 0.24, "optB88-vdW": 0.4, "RPBE": 0.85}}, "top_above_the_free_molecule_eV": {"covered": {"r²SCAN+rVV10": -0.5, "optB88-vdW": -0.15, "RPBE": 1.94, "signs": "differ, but only by RPBE's"}, "clean": {"rev-vdW-DF2": -1.14, "r²SCAN+rVV10": -1.56, "optB88-vdW": -1.13, "RPBE": 0.9}}, "rise_of_the_top_from_the_clean_face_eV": {"r²SCAN+rVV10": 1.06, "optB88-vdW": 0.98, "RPBE": 1.04, "signs": "agree"}, "rates": {"about": "By transition-state theory, at kT/h over the highest in free energy of the top and the two sides, with no tunnelling, diffusion or count of equivalent paths. Where two fragments meet, a constant is per site, and is to be multiplied by both coverages. The adsorbate's atoms vibrate harmonically on a rigid slab, with imaginary modes and those under 50 cm⁻¹ raised to that, which understates the entropy of what is loosely bound. They leave out the layer's own vibrations and the entropy of its arrangements. The products apart have no energy here, so no rise to them is counted.", "°C": [200, 300, 400], "forward": {"rev-vdW-DF2_zero_point_change_to_the_top_eV": -0.06, "rev-vdW-DF2_prefactor_over_the_top_at_300_°C_per_s": "1.7e+12", "log10_rate_constant_per_s": {"rev-vdW-DF2": [6.2, 7.3, 8.1], "r²SCAN+rVV10": [6.7, 7.7, 8.4], "optB88-vdW": [5.8, 7.0, 7.8], "RPBE": [0.8, 2.8, 4.3], "range": [5.9, 4.9, 4.1], "range_without_RPBE": [0.9, 0.7, 0.6]}}, "from_the_gas": {"about": "Of an ideal gas that is trapped at every collision, and then either leaves or takes this step, on 15 sites a nm². It assumes a free way to where the path begins, which may be a ready hole in the layer, so the real chance may be orders of magnitude lower.", "collisions_per_site_and_s_at_10_Pa": [4500.0, 4100.0, 3800.0], "log10_chance_per_collision_if_the_way_in_is_free": {"rev-vdW-DF2": [-3.9, -4.2, -4.4], "r²SCAN+rVV10": [-0.3, -0.9, -1.6], "optB88-vdW": [-3.6, -3.9, -4.1], "RPBE": [-25.9, -22.4, -19.8], "range": [25.6, 21.5, 18.2], "range_without_RPBE": [3.6, 3.3, 2.8]}}}, "in_rev-vdW-DF2": {"apart": {"Ir(CH2CHCH2)3*": "C to 1 Ir (×2)"}, "along_the_path": {"before": {"eV_against_the_top_on_the_structures_mesh": -0.31, "parting_C2–H3_Å": 1.11, "bonded": "C to 1 Ir"}, "top": {"eV_against_the_top_on_the_structures_mesh": 0.0, "parting_C2–H3_Å": 1.39, "bonded": "C to 2 Ir; H to 1 Ir"}, "after": {"eV_against_the_top_on_the_structures_mesh": -0.41, "parting_C2–H3_Å": 2.29, "bonded": "C to 2 Ir; H to 1 Ir"}}, "at_the_top": {"bonds_to_the_slab_Å": {"C2–Ir(s)": [2.1, 2.22], "H3–Ir(s)": [1.68]}, "own_bonds_Å": {"C2–H3": 1.39, "Ir1–C5": 2.28, "C2–C5": 1.47, "Ir1–C7": 2.2, "C5–C7": 1.41, "Ir1–C10": 2.21, "Ir1–C13": 2.18, "C10–C13": 1.43, "Ir1–C15": 2.2, "C13–C15": 1.41, "Ir1–C18": 2.25, "Ir1–C21": 2.13, "C18–C21": 1.42, "Ir1–C23": 2.15, "C21–C23": 1.44}, "bader_charge_e": 0.1, "bader_charges_e": {"Ir1": 0.56, "C2": -0.18, "C5": -0.08, "C7": -0.1, "C10": -0.14, "C13": -0.09, "C15": -0.1, "C21": -0.06, "C23": -0.08}, "work_function_eV": {"the_layer_alone": 4.24, "with_it": 3.41}, "wavenumbers_cm-1": "294i 32 42 71 73 111 135 169 183 217 223 264 301 319 345 355 367 390 395 403 413 458 553 568 609 668 768 788 801 810 812 896 902 908 923 926 929 935 950 955 966 975 1002 1010 1055 1118 1159 1172 1192 1198 1207 1219 1360 1369 1371 1436 1449 1457 1466 1471 1876 2933 2961 2961 2969 2982 3011 3017 3021 3054 3058 3085 3090 3098 3100", "to_the_nearest_spectators_Å": ["H22–H(l) 1.93", "H3–N(l) 3.25", "H17–H(l) 3.25"]}}, "notes": ["Ir(CH2CHCH2)3* is bound differently on the clean face (C to 1 Ir (×2)), so the two faces' values are of unlike states.", "In RPBE the reactant lies above the free molecule at this structure, so barriers and rates from that state mean little there."], "doubts": ["The barrier to getting through the layer from the gas has no estimate here, and may be what limits this step."], "run_times": ["a search for a fragment's layers with the learned potential PET-MAD (200 atoms): 5,851 s on 16 vCPUs (AMD EPYC).", "anneals by molecular dynamics, and relaxations with a learned potential, and not DFT (162 atoms): 202 s on one shared H100.", "relaxations with a learned potential, and not DFT (162 atoms): 1 s on one shared H100.", "rev-vdW-DF2 relaxation of a slab in our DFT code, 5 runs (162 atoms): 217 to 295 s each on 16 vCPUs (AMD EPYC, Intel Xeon).", "a run of our DFT code that needed more memory, 3 runs (162 to 187 atoms): 349 to 478 s each on 16 vCPUs (AMD EPYC, Intel Xeon).", "rev-vdW-DF2 single point on a slab in our DFT code, with a search for lower electronic states, 3 runs (162 to 187 atoms): 749 to 880 s each on 32 vCPUs (AMD EPYC).", "a search for a fragment's poses with the learned potential PET-MAD (175 atoms): 2,022 s on 16 vCPUs (AMD EPYC).", "a search for a step's saddles with the learned potential PET-MAD, 3 runs (175 to 187 atoms): 644 to 4,642 s each on 16 vCPUs (AMD EPYC).", "a search for a fragment's poses among spectators with the learned potential PET-MAD (187 atoms): 685 s on 16 vCPUs (AMD EPYC).", "rev-vdW-DF2 search for a saddle and its ends in our DFT code, with the learned potential PET-MAD choosing the steps, 3 runs (187 atoms): 1,998 to 5,883 s each on 16 vCPUs (AMD EPYC).", "r²SCAN+rVV10 single point on a slab in our DFT code, with a search for lower electronic states, 2 runs (162 to 187 atoms): 605 to 1,057 s each on 16 vCPUs (AMD EPYC, Intel Xeon).", "optB88-vdW single point on a slab in our DFT code, with a search for lower electronic states, 2 runs (162 to 187 atoms): 221 to 284 s each on 16 vCPUs (AMD EPYC).", "RPBE single point on a slab in our DFT code, with a search for lower electronic states, 2 runs (162 to 187 atoms): 182 to 244 s each on 16 vCPUs (AMD EPYC).", "rev-vdW-DF2 single point on a slab in our DFT code, with a search for lower electronic states (162 atoms): 107 s on 16 vCPUs (AMD EPYC).", "rev-vdW-DF2 force constants of an adsorbate by finite differences in our DFT code, 5 runs (187 atoms): 1,575 to 2,774 s each on 16 vCPUs (AMD EPYC, Intel Xeon)."]}